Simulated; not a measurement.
{"formula": "PtS2", "space_group": "P-3m1", "property": "the optical frequencies, with the atoms that move in each", "method": {"name": "lattice dynamics at Γ, starting from the crystal as relaxed in r²SCANh", "program": "our DFT code", "run_in": "r²SCANh", "as_run": ["Our DFT code calculated the vibrations at Γ by perturbation theory in r²SCANh, for the relaxed crystal."], "in_general": "The harmonic frequencies at the zone centre of the primitive cell are calculated in the ground state's own method and magnetic order, for a metal or an insulator. They leave out the longitudinal shift, anharmonicity and the rest of the zone, so they can't show that a crystal is stable. Against 15 or more crystals' measurements, r²SCAN's and HSE06's highest frequency was typically 2 or 3% off, more if soft. Our DFT code gives the force constants, or VASP the forces on displaced atoms, from which our own scripts take them. The scripts impose the crystal's symmetry and the acoustic sum rule, and find the modes."}, "notes": ["Our DFT code calculated the vibrations at Γ by perturbation theory in r²SCANh, for the relaxed crystal."], "values": {"lowest_optical_vibration_at_Γ_in_cm⁻¹": 313, "highest_vibration_at_Γ_without_the_longitudinal_shift_in_cm⁻¹": 347}, "structure": {"cell": {"a": 3.532, "c": 5.73}, "sites": [["Pt", "1a", 0, 0, 0], ["S", "2d", "1/3", "2/3", 0.215]], "relaxed_in": "r²SCANh", "starting_structure": "a measured one from the Crystallography Open Database"}, "notes_on_the_results": {"notes": ["Optical vibrations at Γ in cm⁻¹, each with the element that has the largest share of its kinetic energy: 313 (×2, 100% S), 322 (×2, 75% S), 338 (75% S), 347 (100% S). In a polar crystal these are the transverse frequencies.", "Each element's frequency in cm⁻¹, if one of its atoms moved in every primitive cell, all in step, with the other atoms held, as a root mean square over sites and directions: Pt 163 and S 305. That leaves out the forces between an atom and its own copies, the nearest 3.5 Å away, so an atom that moved alone could be far faster. The root mean square of all the frequencies at Γ, with the three acoustic ones as zero, is 266 cm⁻¹."]}, "run_times": {"this_calculation": ["Our DFT code, r²SCANh DFPT Γ-point phonons with their ground state (3 atoms, 450 k-points): 7.0 min on 16 vCPUs (Intel Xeon)."]}}